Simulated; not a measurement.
{"formula": "Sr2AuO2F", "space_group": "R-3m", "property": "refractive index and optical absorption", "method": {"name": "r²SCAN by independent particles, moved to HSE06's gap, without excitons, local fields, phonons or spin–orbit coupling", "program": "dft", "known_error": "In our tests on 54 crystals with direct gaps over 1.2 eV, it missed the refractive index measured below the gap by 3% on average, while Abbe numbers were about a quarter too high, and absorption near the edge was often only half the measured."}, "notes": ["If p, d or f levels of Au form a band edge, spin–orbit coupling mixes them, which can brighten a weak or forbidden transition, though not one that parity forbids, and can shrink the spread between polarisations.", "The onsets share the error of HSE06's gap. In our tests on 150 semiconductors to which it gave 1 to 4 eV, HSE06 missed the measured gap by 0.3 eV on average, and was up to about 1 eV too narrow in ionic ones.", "Coordinates of k are in the reciprocal axes of the conventional cell.", "The remaining notes are on the crystal's structure and ground state.", "In our tests on compounds of Rh, Ir, Pd, Pt or Au with oxygen or a halogen, the gap in r²SCAN was typically 30 to 50% narrower than HSE06's, which may itself be too wide.", "With spin–orbit coupling a gap in r²SCAN is usually too narrow, so it needn't be nearer the real one than the gap without."], "caution": "Some of these results are doubtful; see the notes after them.", "structure": {"cell": {"a": 3.995, "c": 24.857}, "sites": [["Sr", "6c", 0, 0, 0.2292], ["Au", "3a", 0, 0, 0], ["O", "6c", 0, 0, 0.0807], ["F", "3b", 0, 0, 0.5]], "relaxed_in": "r²SCAN", "starting_structure": "a guess, made by putting other elements into a structure that a learned potential had relaxed, and scaling its cell"}, "values": {"refractive_index_at_long_wavelengths": 1.89, "electronic_permittivity": 3.58, "refractive_index_at_589_nm": 1.95, "birefringence_at_long_wavelengths": 0.004, "birefringence_at_589_nm": 0.004, "abbe_number": 21, "onset_of_direct_absorption_at_1_per_μm_eV": 4.14, "onset_above_band_gap_eV": 0.25, "onset_of_direct_absorption_at_10_per_μm_eV": 4.61, "direct_absorption_at_589_nm_per_μm": 0, "efficiency_of_an_ideal_solar_cell_0.5_μm_thick_by_direct_absorption_percent": 0.0}, "ground_state": {"method": "r²SCAN", "program": "dft", "energy_above_hull_meV_per_atom": 84, "magnetic_order": "none"}, "notes_on_the_results": {"notes": ["Every transition is moved up by 0.94 eV, which makes the least direct gap 3.91 eV, as in HSE06. That is also its band gap, to within 0.02 eV.", "The transition across r²SCAN's least direct gap, at the zone-boundary point k = (0, 0.5, 1), is weak: its Kane energy 2|p|²/m is 0.05 eV, as a mean over polarisations (0.08 across c and 0.00 along c). The first transition at that point whose mean Kane energy is 1 eV or more lies 0.86 eV higher.", "Some polarisation reaches 1 per μm at 3.97 eV, and at 4.14 eV all of them do, a spread of 0.18 eV. By axis, it is first reached at 3.97 eV across c and 4.14 eV along c.", "Up to 11 eV, the mean ε₂, smoothed, has peaks of 4.2 at 5.4 eV, 3.5 at 6.8 eV and 3.9 at 8.6 eV.", "Spin–orbit coupling, which is left out, narrows the least direct gap by 0.17 eV, and may move the onsets by as much."]}, "run_times": {"this_property": ["HSE06 single point with band energies (6 atoms, 100 k-points, bands at 2 k-points): 12 s on 16 vCPUs (AMD EPYC).", "r²SCAN single point with independent-particle optics, 2 runs (6 atoms, 196 k-points): 8 s (1 k-point for the optics, 22 empty bands) and 2.3 min (33 empty bands) on 4 vCPUs (AMD EPYC).", "Together these used 13 vCPU-minutes."]}}